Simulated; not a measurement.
{"formula": "C12H9BrO", "space_group": "Cc", "property": "relaxed structure and formation energy", "method": {"name": "r²SCAN+rVV10", "program": "dft", "known_error": "On molecular and organic crystals with hydrogen in our tests, none with a Hubbard U, it put 14 formation energies 0.1 eV per atom below their measured enthalpies, and made volumes 5% too small, on average. Its competing phases and elements may have used any of our builds. Put on one zero, their energies agreed within 0.13 meV per atom in nine of ten, but about one magnetic run in fifty ended in another state."}, "notes": ["The hull is built from a list of measured and predicted phases of these elements, in the same method. Most of those were relaxed by a learned potential and then loosely by DFT, which in a few left the potential's cell as it was.", "The formation energy leaves out zero-point energy, which matters with so much hydrogen.", "The cohesive energy is relative to free atoms, and not to free molecules.", "An organic compound can lie far above the hull and still keep, since its bonds change only over high barriers.", "The groups are judged by their atoms' distances, and leave out bonds to metals.", "A label such as C1 counts that element's sites, in the structure's order.", "The formation energy is relative to graphite, H₂ molecules, O₂ molecules and solid Br₂.", "Our list of phases has no other structure of this formula, so none was compared.", "In a crystal of molecules, the gap in r²SCAN+rVV10 was typically 35 to 45% narrower than by G₀W₀ in our tests."], "values": {"formation_energy_eV_per_atom": -0.044, "energy_above_hull_meV_per_atom": 220, "cohesive_energy_eV_per_atom": 5.17, "band_gap_eV": 3.57, "gap_is_direct": false, "least_direct_gap_eV": 3.6, "density_g_per_cm3": 1.7, "volume_Å3_per_atom": 10.55, "magnetic_order": "none", "covalent_groups_of_non_metals_per_formula_unit": {"C12H9BrO": 1}, "dimensions_of_bonding": 0, "is_polar": true, "nearest_neighbours_Å": {"C–H": 1.08, "C–O": 1.37, "C–C": 1.39, "C–Br": 1.9}, "neighbours": {"C1, C4, C5, C6, C7, C9, C10, C11 and C12": "1 H at 1.08 Å and 2 C at 1.39 Å (C–C–C 119 to 120°)", "C2 and C3": "1 O at 1.37 to 1.38 Å and 2 C at 1.39 Å", "C8": "2 C at 1.39 Å (121° apart) and 1 Br at 1.90 Å", "H1, H2, H3, H4, H5, H6, H7, H8 and H9": "1 C at 1.08 Å", "O": "2 C at 1.37 and 1.38 Å (122° apart)", "Br": "1 C at 1.90 Å"}, "lowest_mixture_of_other_formulas": [{"formula": "C", "share_of_atoms": 0.457}, {"formula": "CH4", "space_group": "I-43m", "share_of_atoms": 0.326, "formation_energy_eV_per_atom": -0.258, "structure_is_from": "the Materials Project"}, {"formula": "(H3O)Br", "space_group": "R3m", "share_of_atoms": 0.217, "formation_energy_eV_per_atom": -0.827, "structure_is_from": "the Materials Project"}], "energy_above_that_mixture_meV_per_atom": 220}, "measured": ["Measured at 150 K: a = 23.628 Å, b = 7.546 Å, c = 5.807 Å and β = 97.92° (Acta Crystallographica B, 2008; COD 2103046). The relaxed volume is 5.3% smaller. In the measured cell, the relaxed fractional coordinates put every atom but H within 0.07 Å of its measured place, and every H within 0.23 Å. A measured place of H is often rough, above all where it was found with X-rays, which hardly see H and put it too near the atom that it is bonded to.", "Measured: volume 11.15 Å³/atom (150 K, diffraction)."], "structure": {"cell": {"a": 23.532, "b": 7.329, "c": 5.692, "beta": 98.56}, "sites": [["C", "4a", 0, 0.1581, 0], ["C", "4a", 0.0164, 0.2429, 0.2182], ["C", "4a", 0.119, 0.2394, 0.2291], ["C", "4a", 0.12, 0.3249, 0.0113], ["C", "4a", 0.1692, 0.1683, 0.3569], ["C", "4a", 0.172, 0.3406, 0.9237], ["C", "4a", 0.2211, 0.1853, 0.2704], ["C", "4a", 0.2218, 0.2718, 0.0538], ["C", "4a", 0.402, 0.25, 0.5136], ["C", "4a", 0.4193, 0.1648, 0.7308], ["C", "4a", 0.4425, 0.3372, 0.3982], ["C", "4a", 0.4766, 0.1679, 0.8344], ["H", "4a", 0.0315, 0.0874, 0.913], ["H", "4a", 0.0814, 0.3822, 0.9115], ["H", "4a", 0.1673, 0.1017, 0.5254], ["H", "4a", 0.1734, 0.4081, 0.7558], ["H", "4a", 0.26, 0.1304, 0.371], ["H", "4a", 0.3572, 0.249, 0.4335], ["H", "4a", 0.3884, 0.0943, 0.8211], ["H", "4a", 0.4294, 0.4043, 0.229], ["H", "4a", 0.4903, 0.1042, 1.0053], ["O", "4a", 0.0715, 0.2302, 0.3418], ["Br", "4a", 0.2922, 0.2967, 0.9303]], "relaxed_in": "r²SCAN+rVV10", "before_relaxation": {"source": "a measured one from the Crystallography Open Database", "space_group": "Cc", "cell": {"a": 23.628, "b": 7.546, "c": 5.807, "beta": 97.92}, "sites": [["C", "4a", 0, 0.1547, 0], ["C", "4a", 0.0158, 0.2428, 0.2104], ["C", "4a", 0.118, 0.2413, 0.2228], ["C", "4a", 0.1198, 0.3268, 0.0108], ["C", "4a", 0.1679, 0.1691, 0.3453], ["C", "4a", 0.1713, 0.3407, 0.9238], ["C", "4a", 0.2191, 0.1849, 0.2595], ["C", "4a", 0.2209, 0.2714, 0.0494], ["C", "4a", 0.4023, 0.2504, 0.5045], ["C", "4a", 0.4191, 0.162, 0.7138], ["C", "4a", 0.4432, 0.3399, 0.399], ["C", "4a", 0.4758, 0.1654, 0.8173], ["H", "4a", 0.0276, 0.0921, 0.9272], ["H", "4a", 0.086, 0.3751, 0.9268], ["H", "4a", 0.1664, 0.1091, 0.4881], ["H", "4a", 0.1729, 0.3974, 0.7787], ["H", "4a", 0.2531, 0.1371, 0.3434], ["H", "4a", 0.3635, 0.2493, 0.435], ["H", "4a", 0.3916, 0.099, 0.7863], ["H", "4a", 0.4322, 0.3986, 0.255], ["H", "4a", 0.487, 0.1053, 0.96], ["O", "4a", 0.0703, 0.2319, 0.3338], ["Br", "4a", 0.2908, 0.2934, 0.9265]]}}, "notes_on_the_results": {"notes": ["DFT reaches this structure both by itself and after a learned potential has taken the relaxation's first steps. No distortion of lower symmetry was looked for, except any that an order of spins or orbitals brings, so the crystal may be unstable against one.", "Its volume ends 5% smaller than in the measured structure from which it began. The calculation leaves out thermal and zero-point expansion.", "The strongest bonds, judged by their lengths, form separate C₁₂H₉OBr groups, and the shortest contact between those is H–H at 2.42 Å. Between atoms other than H it is C–C at 3.40 Å.", "No moments survive from a start with parallel spins.", "The band gap is indirect, from a point near k = (1.17, 0, −0.37) to the zone-boundary point k = (1, 0, 0). The least direct gap lies at the zone-boundary point k = (1, 0, 0). Here k is in the reciprocal axes of the conventional cell."]}, "run_times": {"relaxation_and_ground_state": ["The learned potential PET-MAD, first guess at the structure, which DFT may not use (46 atoms): 34 s on 4 vCPUs (AMD EPYC).", "r²SCAN+rVV10 single point, 2 runs (46 atoms, 18 k-points, spin-polarised): 14 to 17 s each on 16 vCPUs.", "r²SCAN+rVV10 relaxation, 5 runs (46 atoms): from 11 s (20 k-points, 2 steps) to 29 s (18 k-points, 13 steps) on 16 vCPUs, summing to 97 s.", "r²SCAN+rVV10 single point with band energies, 2 runs (46 atoms, 20 k-points): 12 s (bands at 44 k-points) and 29 s (bands at 56 k-points) on 16 vCPUs (AMD EPYC).", "Together these used 47 vCPU-minutes."]}}